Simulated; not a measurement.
{"material": "amorphous HfO₂", "defect": "Si in place of O", "method": "These results are calculated by density functional theory, in the hybrid HSE06 unless a key names another functional. The film is modelled by 6 periodic cells, with no surface, which were chosen from 12 for a low energy and a wide gap. First the learned potential PET-MAD-S 1.6 quenched them from the melt at about 70 K/ps, with springs to keep hot anions from pairing. r²SCAN then aged each by keeping whichever of over 100 local disturbances lowered it, and r²SCAN+rVV10 relaxed it to zero stress. Plain r²SCAN then relaxed its atoms once more. Each site is a random O atom of a cell. The film only relaxes about the defect, and isn't melted or annealed with it, so an impurity that was there during growth may be bonded otherwise. Our plane-wave PAW DFT code relaxed each charge at fixed volume and spin, first in r²SCAN (500 eV) from distorted starts and from the neighbouring charges' structures, and then in HSE06 (450 eV) from the best of those, at Γ. Spin–orbit coupling and zero-point motion are left out. Charged cells have Kumagai and Oba's correction, and vertical levels that of Gake et al., both in our own code, with the film's dielectric constants from perturbation theory in r²SCAN, at Γ in one to three of its cells.", "known_error": "In our tests, mostly on vacancies, H and main-group guests in oxides and nitrides, a site's thermodynamic level in HSE06 moved by 0.05 eV in VASP at the same structures (root mean square), by 0.2 in a cell four times as large, and by 0.2 with 60% more starts, which moved a mean of six sites by 0.1. Most hardly moved, and a few by 1 eV or more. Those starts moved HSE06's vertical levels by 0.4 eV, and formation energies in both HSE06 and r²SCAN by 0.2, apart from two sites in Si₃N₄. Where we compared them, HSE06's gaps of such cells lay from about 1.5 eV under measured ones (SiO₂ and AlN) to about 1 over (Nb₂O₅), so whether a level near an edge is in a real film's gap isn't settled.", "check_against_measurements": "In HSE06, eleven vertical levels in amorphous oxides were 0.9 eV from measured absorption, photoemission and detrapping energies (root mean square), which misses our bar of 0.6, though an absorption also has the attraction that these leave out. The error in a change was 1.2 eV, against 2.1 for predicting none. HSE06's thermodynamic levels in two silicate glasses failed against redox potentials in melts: under 80% of pairs were in order, and changes were worse than predicting none. A melt compensates each charge and these cells don't, and the errors follow the defect's charge, by about 1 eV for each unit.", "definitions": "A level is the Fermi level at which two relaxed charges are equal in energy, whatever barrier lies between them. A vertical level keeps the atoms of its first charge, and has no attraction between electron and hole. Each method's edges are its own highest filled and lowest empty levels of the same cell with nothing added. They can be tail states, and they and the film's own traps can lie on the miscoordinated atoms that a fast quench leaves. U is the level at which a charge gains an electron less that at which it loses one. It is given only at sites where every carrier is on or beside the defect, so its mean needn't be the difference of the mean levels. A carrier counts as spread if under about half of it lies in a sphere of 15 atoms' volume. So small a cell can't hold a shallow, hydrogen-like state. A state with no unpaired electron is spin-restricted. Each method has its own state of each charge, which is the lowest that it found, except that one with a spread carrier has to be 0.7 eV lower to count, and one with a carrier trapped elsewhere 0.5 eV. Charges that weren't tried can be lower, as the film itself can trap further carriers. A bond is any contact within 0.45 Å of the covalent radii's sum that no third atom bridges at over 80°. Formation energies have the Fermi level at the method's own valence edge, and exchange atoms with Si and O₂ molecules. They leave out what the glass itself gained, where undoing the defect shows a gain. An atom's spin or share is that in its Voronoi cell.", "charges_tried": ["+2", "+1", "0", "−1", "−2"], "site": "1 of 6", "place_angstrom": [4.35, 1.15, 11.2], "bonds_of_the_O_that_was_there_in_r2scan": "Hf at 2.02, Hf at 2.09, Hf at 2.18 Å", "the_host_cells_atoms_by_number_of_bonds_in_r2scan": {"Hf": {"6": 14, "7": 14, "8": 8}, "O": {"2": 1, "3": 41, "4": 29, "5": 1}}, "structure_before_relaxing_made_from_the_r2scan_host": {"lattice_angstrom": [[10.566, 0.143, -0.157], [0.142, 10.863, -0.103], [-0.16, -0.101, 11.085]], "positions_angstrom": {"Hf1": [2.83, 9.88, 4.2], "Hf2": [1.1, 7.46, 5.82], "Hf3": [1.39, 3.92, 6.67], "Hf4": [3.85, 0.9, 6.82], "Hf5": [7.63, 8.93, 0.02], "Hf6": [0.51, 0.97, 2.54], "Hf7": [5.43, 5.91, 0.82], "Hf8": [6.88, 2.79, 9.57], "Hf9": [0.2, 3.37, 9.79], "Hf10": [7.76, 5.95, 9.0], "Hf11": [4.7, 8.28, 9.58], "Hf12": [6.27, 1.46, 5.02], "Hf13": [2.4, 4.17, 1.29], "Hf14": [4.3, 10.54, 1.34], "Hf15": [9.91, 8.02, 3.05], "Hf16": [9.15, 10.54, 5.29], "Hf17": [3.37, 2.3, 9.87], "Hf18": [4.66, 7.24, 6.59], "Hf19": [7.89, 0.35, 2.36], "Hf20": [9.37, 0.56, 10.02], "Hf21": [6.86, 10.21, 8.13], "Hf22": [10.09, 8.23, 8.78], "Hf23": [8.76, 3.55, 6.16], "Hf24": [6.33, 8.5, 3.11], "Hf25": [0.06, 4.59, 3.46], "Hf26": [2.98, 2.38, 4.25], "Hf27": [1.3, 10.69, 7.79], "Hf28": [5.25, 2.62, 1.64], "Hf29": [8.43, 3.65, 1.19], "Hf30": [0.07, 6.25, 0.44], "Hf31": [7.87, 7.48, 5.91], "Hf32": [2.57, 5.91, 9.0], "Hf33": [5.49, 4.24, 6.86], "Hf34": [1.37, 9.25, 11.39], "Hf35": [6.95, 5.21, 3.91], "Hf36": [3.57, 5.76, 3.68], "O37": [3.37, 9.23, 10.92], "O38": [9.57, 8.49, 5.09], "O39": [4.22, 0.54, 4.81], "O40": [8.63, 4.25, 3.15], "O41": [2.27, 2.12, 6.36], "O42": [9.65, 5.28, 9.69], "O43": [1.65, 5.54, 2.61], "O44": [7.63, 1.1, 8.89], "O45": [7.4, 4.0, 7.93], "O46": [3.64, 5.94, 1.58], "O47": [0.39, 12.24, 8.94], "O48": [6.81, 3.52, 5.24], "O49": [5.11, 5.43, 5.17], "O50": [10.19, 3.73, 7.6], "O51": [8.99, 2.66, 10.37], "O52": [10.46, 3.65, 5.08], "O53": [4.62, 2.68, 5.79], "O54": [3.1, 7.26, 5.18], "O55": [5.33, 8.9, 7.7], "O56": [0.48, 11.11, 0.58], "O57": [2.15, -0.59, 2.12], "O58": [1.9, 2.61, -0.04], "O59": [2.14, 3.74, 8.69], "O60": [1.23, 8.68, 4.12], "O61": [7.28, 10.46, 4.15], "O62": [7.04, 4.73, 10.56], "O63": [3.84, 1.41, 2.5], "O64": [6.16, 7.8, 1.01], "O65": [2.97, 0.69, 8.67], "O66": [1.38, 2.88, 2.81], "O67": [6.01, 9.84, 10.01], "O68": [10.43, 4.32, 0.96], "O69": [8.49, 10.78, 0.35], "O70": [8.93, 7.05, 7.67], "O71": [0.64, 8.7, 7.35], "O72": [0.51, 8.13, 1.46], "O73": [8.61, 9.6, 9.19], "O74": [5.5, 6.5, 3.01], "O75": [8.98, 7.48, 10.52], "O76": [10.68, 6.4, 4.44], "O77": [6.57, 1.85, 3.04], "O78": [4.28, 3.85, 0.23], "O79": [2.4, 4.37, 4.91], "O80": [1.57, 5.08, 10.73], "O81": [3.95, 5.31, 7.51], "O82": [3.97, 3.81, 2.96], "O83": [7.83, 7.12, 3.82], "O84": [8.25, 5.44, 5.61], "O85": [5.99, 8.08, 5.23], "O86": [9.84, 10.76, 3.3], "O87": [0.06, 11.17, 6.43], "O88": [6.11, -0.6, 1.78], "O89": [9.62, 6.34, 2.04], "O90": [6.39, 6.3, 7.3], "O91": [4.21, 6.37, 10.19], "O92": [3.28, 7.69, 8.19], "O93": [6.61, 7.43, 9.67], "O94": [6.91, 2.36, 0.45], "O95": [5.85, 0.65, 6.95], "O96": [9.22, 1.97, 2.02], "O97": [1.09, 7.4, 10.07], "O98": [8.2, 1.56, 5.74], "O99": [6.47, 4.42, 1.95], "O100": [8.0, 9.49, 6.66], "O101": [0.52, 9.84, 9.56], "O102": [8.29, 8.94, 2.13], "O103": [1.32, 5.94, 7.26], "O104": [1.69, 0.76, 4.18], "O105": [2.78, 10.13, 6.31], "O106": [4.37, 9.18, 3.05], "O107": [5.03, 2.86, 8.65], "Si108": [4.35, 1.15, 11.2]}}, "gap_in_hse06_ev": 5.63, "gap_in_r2scan_ev": 4.49, "levels": [{"charges": "+2/+1", "above_valence_edge_in_hse06_ev": 4.29, "below_conduction_edge_in_hse06_ev": 1.34, "above_valence_edge_in_r2scan_ev": 3.48}, {"charges": "+1/0", "above_valence_edge_in_hse06_ev": 3.96, "below_conduction_edge_in_hse06_ev": 1.67, "above_valence_edge_in_r2scan_ev": 3.19}, {"charges": "0/−1", "above_valence_edge_in_hse06_ev": 4.55, "below_conduction_edge_in_hse06_ev": 1.08, "above_valence_edge_in_r2scan_ev": 3.69}, {"charges": "−1/−2", "above_valence_edge_in_hse06_ev": 4.61, "below_conduction_edge_in_hse06_ev": 1.03, "above_valence_edge_in_r2scan_ev": 3.82}, {"charges": "+2/0", "above_valence_edge_in_hse06_ev": 4.13, "below_conduction_edge_in_hse06_ev": 1.51, "above_valence_edge_in_r2scan_ev": 3.33}], "vertical_levels": [{"from_charge": "+1", "to_charge": "+2", "above_valence_edge_in_hse06_ev": 2.64, "below_conduction_edge_in_hse06_ev": 2.99}, {"from_charge": "+1", "to_charge": "0", "above_valence_edge_in_hse06_ev": 4.87, "below_conduction_edge_in_hse06_ev": 0.77}, {"from_charge": "0", "to_charge": "+1", "above_valence_edge_in_hse06_ev": 3.05, "below_conduction_edge_in_hse06_ev": 2.58}, {"from_charge": "0", "to_charge": "−1", "above_valence_edge_in_hse06_ev": 5.41, "below_conduction_edge_in_hse06_ev": 0.22}, {"from_charge": "−1", "to_charge": "0", "above_valence_edge_in_hse06_ev": 3.65, "below_conduction_edge_in_hse06_ev": 1.98}, {"from_charge": "−1", "to_charge": "−2", "above_valence_edge_in_hse06_ev": 5.3, "below_conduction_edge_in_hse06_ev": 0.33}, {"from_charge": "−2", "to_charge": "−1", "above_valence_edge_in_hse06_ev": 3.72, "below_conduction_edge_in_hse06_ev": 1.92}], "u_by_charge_in_hse06_ev": {"+1": -0.33, "0": 0.59, "−1": 0.06}, "states_in_hse06": [{"charge": "+2", "unpaired_electrons": 0, "carriers": "on or beside the defect", "lowest_of_the_charges_tried_at_fermi_levels": "below 4.13 eV", "formation_energy_in_r2scan_ev": 1.39, "correction_included_in_hse06_ev": 0.56, "bonds_of_the_added_Si": "O at 1.72, O at 1.79, Hf at 2.82, Hf at 2.84 Å", "new_bonds_between_anions": ["O67–Si108 at 1.71 Å", "O94–Si108 at 1.79 Å"], "unpaired_electrons_tried_in_either_method": [0, 2], "starts": {"HSE06": 1, "r²SCAN": 10}, "largest_force_ev_per_angstrom": 0.018, "relaxed_positions_of_atoms_that_moved_over_0.15_angstrom": {"Hf8": [6.74, 2.79, 9.44], "Hf14": [4.25, 10.45, 1.56], "Hf17": [3.35, 2.45, 9.68], "Hf28": [5.26, 2.64, 1.79], "O46": [3.71, 5.78, 1.53], "O62": [6.89, 4.69, 10.5], "O63": [3.75, 1.43, 2.37], "O67": [6.02, 10.08, 10.13], "O78": [4.3, 3.61, 0.22], "O81": [3.93, 5.45, 7.44], "O94": [6.72, 2.06, 0.33], "O107": [4.93, 3.11, 8.43], "Si108": [5.4, 0.8, 10.69]}}, {"charge": "+1", "unpaired_electrons": 1, "carriers": "on or beside the defect", "formation_energy_in_r2scan_ev": 4.86, "correction_included_in_hse06_ev": 0.19, "bonds_of_the_added_Si": "O at 1.72, Hf at 2.69, Hf at 2.71, Hf at 2.82, Hf at 2.89 Å", "new_bonds_between_anions": ["O67–Si108 at 1.72 Å"], "atoms_with_most_spin": [{"atom": "Si108", "spin": 0.47}], "unpaired_electrons_tried_in_either_method": [1, 3], "starts": {"HSE06": 1, "r²SCAN": 11}, "largest_force_ev_per_angstrom": 0.043, "relaxed_positions_of_atoms_that_moved_over_0.15_angstrom": {"Hf14": [4.26, 10.46, 1.55], "Hf17": [3.33, 2.41, 9.68], "O46": [3.72, 5.76, 1.52], "O62": [6.88, 4.79, 10.52], "O63": [3.77, 1.45, 2.33], "O67": [5.93, 10.0, 10.08], "O78": [4.29, 3.59, 0.21], "O88": [6.1, -0.69, 1.92], "O107": [4.95, 3.09, 8.48], "Si108": [5.17, 0.68, 10.62]}}, {"charge": "0", "unpaired_electrons": 0, "carriers": "on or beside the defect", "lowest_of_the_charges_tried_at_fermi_levels": "above 4.13 eV and below 4.55 eV", "formation_energy_in_r2scan_ev": 8.05, "bonds_of_the_added_Si": "O at 1.76, Hf at 2.56, Hf at 2.61, Hf at 2.84, Hf at 2.86 Å", "new_bonds_between_anions": ["O67–Si108 at 1.76 Å"], "other_minima": [{"uncorrected_energy_over_this_in_hse06_ev": 0.48, "unpaired_electrons": 2}, {"uncorrected_energy_over_this_in_hse06_ev": 0.53, "unpaired_electrons": 0}], "unpaired_electrons_tried_in_either_method": [0, 2], "starts": {"HSE06": 3, "r²SCAN": 15}, "largest_force_ev_per_angstrom": 0.028, "relaxed_positions_of_atoms_that_moved_over_0.15_angstrom": {"Hf8": [6.72, 2.75, 9.61], "Hf14": [4.27, 10.49, 1.51], "Hf17": [3.36, 2.37, 9.7], "O37": [3.39, 9.08, 11.06], "O46": [3.7, 5.79, 1.52], "O62": [6.86, 4.8, 10.51], "O63": [3.77, 1.46, 2.31], "O65": [2.82, 0.81, 8.49], "O67": [5.94, 9.99, 10.1], "O78": [4.3, 3.64, 0.21], "O88": [6.11, -0.73, 1.9], "O94": [7.07, 2.48, 0.53], "O107": [4.95, 3.09, 8.5], "Si108": [5.04, 0.66, 10.61]}}, {"charge": "−1", "unpaired_electrons": 1, "carriers": "on or beside the defect", "lowest_of_the_charges_tried_at_fermi_levels": "above 4.55 eV and below 4.61 eV", "formation_energy_in_r2scan_ev": 11.75, "correction_included_in_hse06_ev": -0.01, "bonds_of_the_added_Si": "O at 1.83, Hf at 2.48, Hf at 2.64, Hf at 2.78, Hf at 2.80 Å", "new_bonds_between_anions": ["O67–Si108 at 1.83 Å"], "atoms_with_most_spin": [{"atom": "Si108", "spin": 0.25}, {"atom": "Hf17", "spin": 0.16, "from_the_added_atom_angstrom": 2.5, "bonds": "O at 2.06, O at 2.08, O at 2.10, O at 2.21, O at 2.28, Si at 2.48 Å"}, {"atom": "Hf28", "spin": 0.12, "from_the_added_atom_angstrom": 2.8, "bonds": "O at 2.06, O at 2.06, O at 2.08, O at 2.10, O at 2.22, O at 2.30, Si at 2.78 Å"}], "unpaired_electrons_tried_in_either_method": [1], "starts": {"HSE06": 1, "r²SCAN": 12}, "largest_force_ev_per_angstrom": 0.061, "relaxed_positions_of_atoms_that_moved_over_0.15_angstrom": {"Hf8": [6.73, 2.69, 9.61], "Hf14": [4.29, 10.48, 1.49], "Hf17": [3.46, 2.36, 9.77], "O37": [3.4, 9.09, 11.04], "O41": [2.28, 2.2, 6.21], "O63": [3.79, 1.46, 2.29], "O65": [2.76, 0.89, 8.47], "O88": [6.12, -0.75, 1.9], "O94": [7.12, 2.37, 0.54], "O107": [4.97, 3.09, 8.5], "Si108": [5.07, 0.64, 10.56]}}, {"charge": "−2", "unpaired_electrons": 0, "lowest_of_the_charges_tried_at_fermi_levels": "above 4.61 eV", "formation_energy_in_r2scan_ev": 15.57, "correction_included_in_hse06_ev": 0.17, "bonds_of_the_added_Si": "O at 2.12, Hf at 2.48, Hf at 2.62, Hf at 2.66, Hf at 2.66 Å", "unpaired_electrons_tried_in_either_method": [0], "starts": {"HSE06": 1, "r²SCAN": 8}, "largest_force_ev_per_angstrom": 0.017, "relaxed_positions_of_atoms_that_moved_over_0.15_angstrom": {"Hf8": [6.72, 2.61, 9.62], "Hf10": [7.73, 5.8, 8.98], "Hf17": [3.43, 2.41, 9.77], "Hf28": [5.32, 2.58, 1.49], "O37": [3.42, 9.07, 11.03], "O41": [2.27, 2.21, 6.23], "O44": [7.78, 1.12, 8.79], "O63": [3.8, 1.45, 2.29], "O65": [2.78, 0.9, 8.49], "O67": [6.07, 9.69, 10.11], "O75": [9.12, 7.56, 10.6], "O88": [6.14, -0.78, 1.9], "O93": [6.67, 7.3, 9.73], "O94": [7.16, 2.32, 0.57], "O107": [4.94, 3.04, 8.46], "Si108": [5.07, 0.74, 10.56]}}]}